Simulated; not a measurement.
{"formula": "Mg2PdSi2", "space_group": "C2/m", "property": "plasma frequency and Fermi velocity", "method": {"name": "r²SCAN", "program": "The DFT code and BoltzTraP2 26.3.1", "known_error": "In our tests on 28 metals, its plasma frequencies missed the measured ones by 13% in the median and were mostly too high, most of all in the magnets Fe and FeSn, at 1.7 and 2.6 times the measured."}, "notes": ["BoltzTraP2 interpolated the bands from 907 irreducible k-points. The sums over the Fermi surface are at 300 K, without spin–orbit coupling. The plasma frequency is Drude's, unscreened. All electrons are taken to have one mean free path λ, which isn't calculated. Correlations that make electrons heavier are left out."], "values": {"plasma_frequency_eV": 4.55, "rms_fermi_velocity_1e5_m_per_s": 7.31, "resistivity_times_mean_free_path_1e-16_ohm_m2": 18.4, "lowest_plasma_frequency_eV": 3.57, "highest_plasma_frequency_eV": 5.46, "resistivity_times_mean_free_path_along_best_axis_1e-16_ohm_m2": 13.5, "resistivity_times_mean_free_path_along_worst_axis_1e-16_ohm_m2": 26.6}, "structure": {"cell": {"a": 9.704, "b": 4.122, "c": 9.578, "beta": 116.66}, "sites": [["Mg", "4i", 0.0025, 0, 0.3216], ["Mg", "4i", 0.1908, 0, 0.1071], ["Pd", "4i", 0.2759, 0, 0.6488], ["Si", "4i", 0.365, 0, 0.4402], ["Si", "4i", 0.4781, 0, 0.1115]], "relaxed_in": "r²SCAN", "starting_structure": "a calculated one from the Open Quantum Materials Database"}, "ground_state": {"method": "r²SCAN", "program": "dft", "energy_above_hull_meV_per_atom": 21, "magnetic_order": "none"}, "notes_on_the_results": {"notes": ["The plasma frequency is 5.46 eV along b, 4.41 at 3° from the normal to the bc plane and 3.57 at 3° from c, with a root mean square of 4.55. On their own k-mesh, these sums have 0.25 states per eV and atom at the Fermi level.", "The resistivity times λ is 13.5 × 10⁻¹⁶ Ω m² along b, 19.7 at 2° from the normal to the bc plane and 26.6 at 2° from c, with a harmonic mean of 18.4."]}, "run_times": {"this_property": ["r²SCAN single point with band energies, 5 runs (10 atoms, 288 k-points): from 11 s (bands at 134 k-points) to 17 s (bands at 907 k-points) on 16 vCPUs (AMD EPYC), summing to 70 s.", "BoltzTraP2, band interpolation and Boltzmann transport, 3 runs (10 atoms, 5 bands): from 7 s (134 irreducible k-points) to 8 s (907 irreducible k-points) on 4 vCPUs (AMD EPYC), summing to 22 s.", "Together these used 20 vCPU-minutes."]}}